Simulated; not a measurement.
{"formula": "FeNiAl2", "space_group": "Fm-3m", "property": "relaxed structure and formation energy", "method": {"name": "r²SCAN", "program": "dft", "known_error": "On magnetic metals in our tests, it missed measured formation enthalpies by 0.08 eV per atom and volumes by 2% on average. Its competing phases and elements may have used any of our builds. Put on one zero, their energies agreed within 0.13 meV per atom in nine of ten, but about one magnetic run in fifty ended in another state."}, "notes": ["A learned potential took the relaxation's first steps, and DFT finished it. No distortion of lower symmetry was looked for, except any that an order of spins or orbitals brings, so the crystal may be unstable against one.", "The hull is built from a list of measured and predicted phases of these elements, in the same method. Most of those were relaxed by a learned potential and then loosely by DFT, which in a few left the potential's cell as it was.", "In our tests the cohesive energies of 22 transition metals missed by 0.4 eV per atom on average, and a compound carries its elements' errors in proportion.", "The states at the Fermi level are averaged over about 0.1 eV.", "The formation energy is relative to ferromagnetic bcc Fe, ferromagnetic fcc Ni and fcc Al.", "The relaxed crystal is itself among the listed phases, one from the Materials Project.", "r²SCAN puts the magnetic metals Cr, Fe and Co too low in energy beside many of their compounds, so one that has been made can seem unstable, most of all where that element is among its competing phases. In our tests, the formation energies of CoSb, Co₂P, Zr₂Co, HfCo₂, FeGe, FeSi and Cr₃Si lay about 0.1 to 0.2 eV per atom above measured ones, but those of Pt's alloys with Cr or Fe (CrPt₃, FePt, FePt₃ and Fe₃Pt) lay about as far below.", "r²SCAN can give a metal moments that are too large, or that the real one lacks, and can choose the wrong order."], "caution": "Some of these results are doubtful; see the notes after them.", "structure": {"cell": {"a": 5.743}, "sites": [["Fe", "4a", 0, 0, 0], ["Ni", "4b", 0.5, 0.5, 0.5], ["Al", "8c", 0.25, 0.25, 0.25]], "relaxed_in": "r²SCAN", "before_relaxation": {"source": "a calculated one from the Open Quantum Materials Database", "space_group": "Fm-3m", "cell": {"a": 5.727}, "sites": [["Fe", "4a", 0, 0, 0], ["Ni", "4b", 0.5, 0.5, 0.5], ["Al", "8c", 0.25, 0.25, 0.25]]}}, "values": {"formation_energy_eV_per_atom": -0.448, "energy_above_hull_meV_per_atom": 37, "cohesive_energy_eV_per_atom": 4.57, "band_gap_eV": 0.0, "states_at_fermi_level_per_eV_per_atom": 0.31, "unenhanced_sommerfeld_coefficient_mJ_per_K2_per_mol_of_atoms": 0.72, "density_g_per_cm3": 5.91, "volume_Å3_per_atom": 11.84, "magnetic_order": "antiferromagnetic", "kind_of_order_is_decided_in_this_method": true, "net_moment_μB_per_formula_unit": 0.0, "dimensions_of_bonding": 3, "is_polar": false, "nearest_neighbours_Å": {"Fe–Al": 2.49, "Ni–Al": 2.49}, "neighbours": {"Fe": "8 Al at 2.49 Å and 6 Ni at 2.87 Å", "Ni": "8 Al at 2.49 Å and 6 Fe at 2.87 Å", "Al": "4 Ni at 2.49 Å, 4 Fe at 2.49 Å and 6 Al at 2.87 Å"}, "lowest_mixture_of_other_formulas": [{"formula": "Ni2Al3", "space_group": "P-3m1", "share_of_atoms": 0.625, "formation_energy_eV_per_atom": -0.64, "structure_is_from": "the Materials Project"}, {"formula": "Fe2Al", "space_group": "P-3m1", "share_of_atoms": 0.375, "formation_energy_eV_per_atom": -0.227, "structure_is_from": "Alexandria"}], "energy_above_that_mixture_meV_per_atom": 37}, "measured": ["Measured on AlFe0.5Ni0.5 (alloy, Pm-3m): formation enthalpy -89 kJ/mol, or -0.4612 eV/atom (high-temperature direct synthesis calorimetry).", "Measured on AlFe0.5Ni0.5 (alloy, Pm-3m): formation enthalpy -89 kJ/mol (high-temperature direct synthesis calorimetry)."], "notes_on_the_results": {"notes": ["Another structure of this formula, one from OQMD in space group P4/mmm, lies 23 meV per atom below the crystal. That structure has a formation energy of −0.471 eV per atom and 11.9 Å³ per atom, and is listed with 4 atoms in its primitive cell. On its own mesh of k-points, that structure's gap is zero in r²SCAN.", "In its magnetic order, a distortion strains the crystal by up to 1.4%, which is averaged out in the structure that is given."]}, "run_times": {"relaxation_and_ground_state": ["The learned potential PET-OMat, first guess at the structure, which DFT may not use (4 atoms): 8 s on 4 vCPUs (AMD EPYC).", "r²SCAN single point, 14 runs: from 4 s (4 atoms, 9×9×9 k-mesh, light settings) to 20 s (16 atoms, 216 k-points, spin-polarised, light settings) on 4 vCPUs (AMD EPYC), summing to 2.1 min.", "r²SCAN single point, 2 runs (spin-polarised): 17 s (8 atoms, 3,456 k-points) and 41 s (16 atoms, 1,728 k-points) on 16 vCPUs (AMD EPYC).", "r²SCAN relaxation, 3 runs (4 atoms, 9×9×9 k-mesh, spin-polarised): from 10 s (6 steps) to 12 s (5 steps) on 4 vCPUs (AMD EPYC), summing to 32 s.", "r²SCAN relaxation, 6 runs (spin-polarised): from 8 s (8 atoms, 392 k-points, 5 steps) to 14 s (4 atoms, 17×17×17 k-mesh, 6 steps) on 16 vCPUs (AMD EPYC), summing to 64 s.", "r²SCAN single point with band energies, 3 runs (16 atoms, 1,728 k-points, spin-polarised): from 39 s (bands at 10 k-points) to 64 s (bands at 338 k-points) on 16 vCPUs (AMD EPYC), summing to 2.5 min.", "Together these used 85 vCPU-minutes."]}}